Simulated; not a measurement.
{"conductor": "Ta (bcc)", "boundary": "Σ43 (556)[1-10] symmetric tilt boundary", "disorientation_deg": 60.8, "series": ["The resistance of grain boundaries in Ta (bcc): symmetric tilt about [1-10]", "The resistance of the Σ43 (556)[1-10] symmetric tilt boundary in cubic conductors"], "method": "Landauer transmission at zero bias between two semi-infinite perfect crystals, from plane-wave PAW DFT in our DFT code, in r²SCAN, PBEsol, LAK (the meta-GGA of Lebeda, Aschebrock and Kümmel) and PBEsol+SOC (with spin–orbit coupling), all on one structure. The junction's potential comes from a slab of 272 atoms, with about 15 Å or more of each crystal, k-points that span 38 Å or more, a Gaussian smearing of 0.1 eV and no search for lower electronic states. Each crystal's potential comes from a bulk run of its own. The plane waves fade out smoothly around 330 eV in r²SCAN, 300 eV in PBEsol, 570 eV in LAK and 300 eV in PBEsol+SOC. The conductance per area, G, is averaged over the electrons' energies at 300 K, with the atoms at rest, and is summed over 81 inequivalent k-points in r²SCAN, which the program refined. With G₁ and G₂ the perfect crystals' ballistic conductances, the specific resistance is 1/G − (1/G₁ + 1/G₂)/2, a formula that takes the arriving electrons' directions to be randomised. 1 fΩ m² is 10⁻¹⁵ Ω m². In r²SCAN, PBEsol, LAK and PBEsol+SOC we left out the program's second self-consistent run, at 300 K and on refined k-points.", "structure_found_by": "The clean boundary is flat, ordered and at 0 K. 6,177 trials on interatomic potentials, ranked by the learned potential PET-MAD, proposed its forms. r²SCAN relaxed the best in a periodic bicrystal, whose boundaries are about 13 Å apart, and this is the lowest that ended soundly, or the simplest that ties with it. It was then set between two perfect crystals at r²SCAN's lattice, which were held at the offset of that bicrystal's grains, and r²SCAN relaxed the 19 Å between them again, in a slab with about 7 Å or more of each.", "tests": "On 15 ordered grain boundaries in 11 conductors, 25 Å of each crystal in the slab changed the resistance by at most 0.5%. Relaxing a region about 10 Å thicker around each of those boundaries changed its resistance by at most 2%. As a second code, SIESTA with TBtrans repeated 200 of our smaller ordered boundaries in PBEsol, on the same structures and by the same formula. Of those, 95 had a guest, and 183 were drawn at random. It gave no result on 2 more. Our DFT code's whole resistance differed from SIESTA's by a median 1.3%, and by at most 20%.", "lab_check": "This method missed its lab check. As a share of what measured polycrystals show for each boundary crossed, which is itself uncertain by up to twofold, the median resistance of clean coincidence boundaries was about 90% in Al, 20% in Cu and 20% in Ni. Against less certain measurements it was about 50% in Au and 80% in Mo. Aluminium's coherent twin resisted 9 times as much as in its one measurement, in each of two programs. Earlier studies by this method missed too, as real boundaries in bulk metals resisted more than the calculated ones.", "doubts": ["Some of these results are doubtful; see the notes after them."], "results": {"r²SCAN": {"specific_resistance_fOhm_m2": 1.22, "conductance_per_fOhm_m2": 0.555, "perfect_crystal's_ballistic_conductance_per_fOhm_m2": 1.72, "percent_of_channels_reflected": 67.7, "program's_estimate_of_the_k_sum's_error_in_the_conductance_percent": 0.7}, "PBEsol": {"specific_resistance_fOhm_m2": 1.12, "conductance_per_fOhm_m2": 0.5943, "perfect_crystal's_ballistic_conductance_per_fOhm_m2": 1.76, "percent_of_channels_reflected": 66.3, "program's_estimate_of_the_k_sum's_error_in_the_conductance_percent": 0.7}, "LAK": {"specific_resistance_fOhm_m2": 1.37, "conductance_per_fOhm_m2": 0.5048, "perfect_crystal's_ballistic_conductance_per_fOhm_m2": 1.63, "percent_of_channels_reflected": 69.1, "program's_estimate_of_the_k_sum's_error_in_the_conductance_percent": 0.7}, "PBEsol+SOC": {"specific_resistance_fOhm_m2": 1.13, "conductance_per_fOhm_m2": 0.5892, "perfect_crystal's_ballistic_conductance_per_fOhm_m2": 1.76, "percent_of_channels_reflected": 66.4, "program's_estimate_of_the_k_sum's_error_in_the_conductance_percent": 0.8}}, "range_across_methods_as_percent_of_their_mean": 21.0, "resistivity_that_one_such_boundary_across_a_line_every_10_nm_would_add_uOhm_cm": {"r²SCAN": 12.2, "PBEsol": 11.2, "LAK": 13.7, "PBEsol+SOC": 11.3}, "copper_calculated_likewise": {"boundary": "Σ5 (210)[001] symmetric tilt boundary", "specific_resistance_fOhm_m2": {"r²SCAN": 0.142, "PBEsol": 0.14, "LAK": 0.146}, "this_boundary's_over_that": {"r²SCAN": 8.6, "PBEsol": 8.0, "LAK": 9.4}}, "the_boundary": {"about": "In r²SCAN, for the clean boundary in the periodic bicrystal. A bond joins atoms within 3.99 Å. An atom is disturbed if its neighbours lie, as a root mean square, over a tenth of the shortest bond from their places in either grain. The grains are distorted even in their middles, so the bicrystal's two boundaries interact. ", "lattice_constants_A": [3.305, 3.305, 3.305], "energy_J_m2": 1.361, "excess_volume_A3_per_A2": 0.23, "repeat's_area_A2": 101.3, "the_boundary's_plane_is": "no mirror or glide plane", "disturbed_atoms_per_nm2": 40.5, "net_bonds_missing_per_nm2": 3.9, "shortest_distances_A": {"bicrystal": {"Ta–Ta": 2.61}, "bulk": {"Ta–Ta": 2.86}}}, "its_electrons": {"method": "r²SCAN", "percent_reflected_at_0.15_eV_below_the_Fermi_level_at_it_and_0.15_eV_above": [68, 68, 68], "least_and_most_Bader_charge_e": {"between_the_crystals": {"Ta": [-0.27, 0.31]}, "in_the_lower_crystal": {"Ta": 0.0}}}, "structure": {"repeat_in_the_plane_A": [[9.3474, 0.0, 0.0], [4.6737, 10.8356, 0.0]], "lower_crystal": {"fills_the_heights_below_A": 3.679, "vectors_A": [[-4.6737, 0.0, 0.0], [0.0, -10.8356, 0.0], [2.3369, -4.0318, 0.3564]], "atoms_A": [["Ta", 4.674, 1.337, 6.352]]}, "atoms_between_A": [["Ta", 7.006, 7.883, 3.857], ["Ta", 11.689, 7.883, 3.857], ["Ta", 9.347, 3.846, 4.206], ["Ta", 4.674, 3.866, 4.209], ["Ta", 7.0, 10.669, 4.558], ["Ta", 11.695, 10.669, 4.558], ["Ta", 9.347, 6.621, 4.917], ["Ta", 4.674, 6.628, 4.94], ["Ta", 2.331, 2.611, 5.29], ["Ta", 7.016, 2.611, 5.29], ["Ta", 9.347, 9.376, 5.604], ["Ta", 4.674, 9.393, 5.626], ["Ta", 2.346, 5.381, 6.015], ["Ta", 7.001, 5.381, 6.015], ["Ta", 4.674, 1.342, 6.336], ["Ta", 9.347, 1.356, 6.418], ["Ta", 11.694, 8.139, 6.733], ["Ta", 7.001, 8.139, 6.733], ["Ta", 9.347, 4.131, 7.037], ["Ta", 4.674, 4.12, 7.066], ["Ta", 2.362, 0.089, 7.365], ["Ta", 6.986, 0.089, 7.365], ["Ta", 9.347, 6.853, 7.756], ["Ta", 4.674, 6.889, 7.879], ["Ta", 7.039, 2.847, 8.128], ["Ta", 2.308, 2.847, 8.128], ["Ta", 4.674, 9.712, 8.365], ["Ta", 9.347, 9.615, 8.406], ["Ta", 7.011, 5.598, 8.881], ["Ta", 11.684, 5.598, 8.881], ["Ta", 4.674, 1.638, 9.161], ["Ta", 6.95, 8.285, 9.589], ["Ta", 11.745, 8.285, 9.589], ["Ta", 9.347, 1.582, 9.769], ["Ta", 9.347, 4.407, 9.843], ["Ta", 4.674, 4.409, 9.818], ["Ta", 6.908, 0.199, 10.097], ["Ta", 2.44, 0.199, 10.097], ["Ta", 9.347, 7.264, 10.613], ["Ta", 6.895, 2.986, 10.941], ["Ta", 2.453, 2.986, 10.941], ["Ta", 4.674, 9.743, 11.095], ["Ta", 9.347, 9.93, 11.185], ["Ta", 4.674, 7.064, 11.452], ["Ta", 11.17, 5.617, 11.819], ["Ta", 7.525, 5.617, 11.819], ["Ta", 9.347, 3.238, 12.411], ["Ta", 4.674, 4.455, 12.492], ["Ta", 7.136, 8.696, 12.491], ["Ta", 11.559, 8.696, 12.491], ["Ta", 7.866, 0.791, 12.552], ["Ta", 1.481, 0.791, 12.552], ["Ta", 4.674, 1.655, 12.657], ["Ta", 9.347, 9.942, 13.936], ["Ta", 6.111, 6.472, 13.953], ["Ta", 3.237, 6.472, 13.953], ["Ta", 9.347, 7.166, 13.956], ["Ta", 6.949, 3.239, 13.964], ["Ta", 2.399, 3.239, 13.964], ["Ta", 4.674, 9.195, 13.965], ["Ta", 9.347, 4.567, 14.926], ["Ta", 6.949, 0.341, 14.956], ["Ta", 2.399, 0.341, 14.956], ["Ta", 9.347, 1.765, 15.257], ["Ta", 4.674, 4.354, 15.315], ["Ta", 11.622, 8.475, 15.552], ["Ta", 7.072, 8.475, 15.552], ["Ta", 4.674, 1.674, 15.882], ["Ta", 11.58, 5.617, 16.297], ["Ta", 7.115, 5.617, 16.297], ["Ta", 4.674, 9.899, 16.657], ["Ta", 9.347, 9.776, 16.686], ["Ta", 4.674, 7.075, 16.709], ["Ta", 2.316, 2.91, 16.869], ["Ta", 7.031, 2.91, 16.869], ["Ta", 9.347, 7.018, 17.282], ["Ta", 6.977, 0.18, 17.684], ["Ta", 2.371, 0.18, 17.684], ["Ta", 9.347, 4.235, 17.924], ["Ta", 4.674, 4.214, 18.027], ["Ta", 11.708, 8.217, 18.36], ["Ta", 6.987, 8.217, 18.36], ["Ta", 9.347, 1.465, 18.647], ["Ta", 4.674, 1.448, 18.758], ["Ta", 11.654, 5.458, 19.059], ["Ta", 7.04, 5.458, 19.059], ["Ta", 4.674, 9.525, 19.408], ["Ta", 9.347, 9.468, 19.482], ["Ta", 2.322, 2.701, 19.748], ["Ta", 7.026, 2.701, 19.748], ["Ta", 9.347, 6.714, 20.13], ["Ta", 4.674, 6.731, 20.033], ["Ta", 6.995, 10.762, 20.501], ["Ta", 11.7, 10.762, 20.501], ["Ta", 9.347, 3.939, 20.831], ["Ta", 4.674, 3.96, 20.816], ["Ta", 7.003, 7.981, 21.189], ["Ta", 11.692, 7.981, 21.189], ["Ta", 9.347, 1.199, 21.556], ["Ta", 4.674, 1.177, 21.563], ["Ta", 7.004, 5.213, 21.898], ["Ta", 2.343, 5.213, 21.898], ["Ta", 4.674, 9.247, 22.26], ["Ta", 9.347, 9.237, 22.287]], "upper_crystal": {"fills_the_heights_above_A": 22.439, "vectors_A": [[4.6737, 0.0, 0.0], [0.0, 10.8356, 0.0], [-2.3369, 4.0318, 0.3564]], "atoms_A": [["Ta", 9.347, 9.498, 19.41]]}}, "notes_on_the_results": {"doubts": ["Few or none of the search's random starts led straight to this form, so a lower one may well exist.", "A lower candidate was set aside, since its grains had distorted to their middles or its relaxation hadn't ended.", "The bicrystal in which it was searched was distorted even in its grains' middles, so thicker grains may have another form.", "In the transmission's longer slab r²SCAN leaves a force of 0.14 eV/Å on a relaxed atom."]}, "run_times": ["r²SCAN relaxation between two leads, in our DFT code (184 atoms): 41 s on one H100.", "r²SCAN transmission in our DFT code (272 atoms): 422 s on one H100.", "PBEsol transmission in our DFT code (272 atoms): 425 s on one H100.", "LAK transmission in our DFT code (272 atoms): 534 s on one H100.", "PBEsol+SOC transmission in our DFT code (272 atoms): 2,241 s on one H100."]}